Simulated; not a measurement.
{"formula": "ErPt3", "space_group": "Pm-3m", "property": "relaxed structure and ground state", "method": {"name": "rVV10", "program": "VASP 6.6.1", "in_general": "The crystal is relaxed with density functional theory in VASP, a plane-wave PAW code, using rVV10, a nonlocal van der Waals functional, with spin. DFT starts from a learned potential's guess (PET-MAD or PET-OMat) where that lies near the starting structure, and from the starting structure too where the guess goes far. A few collinear magnetic orders are tried wherever a moment survives, and the relaxation keeps the starting symmetry unless such an order lowers it. All this is at 0 K, for perfectly ordered crystals, without zero-point energy, spin–orbit coupling or a Hubbard U. VASP gives the energies, forces and stresses, and our own optimiser moves the atoms and the cell, with the stress corrected for the finite cutoff.", "caveats": ["Holding 4f in the core can leave false steps in formation energy against La and Lu, which keep it in the valence. We haven't measured them in rVV10. A frozen 4f shell overstates the lanthanides' contraction. In our r²SCAN tests against measured cells, insulators' volumes were typically 2% too large with Pr or Nd and 1 to 2% too small with Dy to Tm, against 0.5% too large with Y, La or Lu.", "Our PAW files hold the 4f electrons of Er in the core, as those of a trivalent ion, so its 4f moments and levels are left out unless a method treats that shell by name."]}, "notes": ["Er is calculated as trivalent, with its 4f electrons held in the core, so their moment and levels are left out.", "Holding 4f in the core can leave false steps in formation energy against La and Lu, which keep it in the valence. We haven't measured them in rVV10. A frozen 4f shell overstates the lanthanides' contraction. In our r²SCAN tests against measured cells, insulators' volumes were typically 2% too large with Pr or Nd and 1 to 2% too small with Dy to Tm, against 0.5% too large with Y, La or Lu."], "values": {"volume_Å3_per_atom": 17.8, "density_g_per_cm3": 17.55, "formation_energy_eV_per_atom": -1.052, "band_gap_eV": 0.0, "magnetic_order_without_4f_moments": "none"}, "structure": {"cell": {"a": 4.145}, "sites": [["Er", "1a", 0, 0, 0], ["Pt", "3c", 0, 0.5, 0.5]], "relaxed_in": "rVV10", "starting_structure": "a measured one from the Crystallography Open Database", "before_relaxation": {"space_group": "Pm-3m", "cell": {"a": 4.052}, "sites": [["Er", "1a", 0, 0, 0], ["Pt", "3c", 0, 0.5, 0.5]]}}, "measured": ["Measured at an unlisted temperature: a = 4.052 Å (Erdmann and Keller, Journal of Solid State Chemistry 7, 40, 1973; COD 1524324). The relaxed volume is 7.0% larger."], "notes_on_the_results": {"notes": ["Relaxed ErPt₃: space group Pm-3m, 4 atoms in the primitive cell, 17.80 Å³ per atom, 17.55 g/cm³", "Neighbours: Er has 12 Pt at 2.93 Å [cuboctahedron]. Pt has 4 Er at 2.93 Å and 8 Pt at 2.93 Å [cuboctahedron].", "Formation energy: −1.052 eV per atom, from hcp Er (space group P6_3/mmc) and fcc Pt (space group Fm-3m).", "Magnetism: no moments. No lower state came from starting with parallel or opposed spins. Er's 4f moment is left out, since its 4f electrons are held in the core.", "Band gap (rVV10): none, so it is a metal. The density of states at the Fermi level, averaged over about 0.1 eV, is 0.82 per eV per atom."]}, "run_times": {"this_calculation": ["The learned potential PET-OMat, first guess at the structure, which DFT may not use (4 atoms): 12 s on 4 vCPUs (Intel Xeon).", "VASP, rVV10 single point, 10 runs (light settings): from 13 s (4 atoms, 500 k-points) to 69 s (8 atoms, 6×6×6 k-mesh, spin-polarised) on 16 vCPUs, summing to 6.1 min.", "The learned potential PET-OMat, finite-difference Hessian to precondition DFT's relaxation, 2 runs (4 atoms): 7 to 8 s each on 4 vCPUs (Intel Xeon).", "VASP, rVV10 relaxation, 2 runs (4 atoms, 3 steps): 42 s (7×7×7 k-mesh) and 98 s (1,458 k-points) on 16 vCPUs.", "VASP, rVV10 single point with band energies (4 atoms, 686 k-points, bands at 78 k-points): 44 s on 16 vCPUs (Intel Xeon).", "Together these used 2.5 vCPU-hours."]}}